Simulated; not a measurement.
{"formula": "AgMn3(CO3)4", "space_group": "R32", "property": "Bader charges", "method": {"name": "r²SCAN+U (U = 1.7 eV on Mn), with Bader's analysis of the density", "program": "our DFT code", "known_error": "In our tests on over 100 crystals, our DFT code's and VASP's mean charges of an element differed by 0.01 e in the median, and by about 0.3 e at most, in perchlorates, where our DFT code's match a calculation with all the electrons."}, "notes": ["A Bader charge is not an oxidation state: in a salt it's usually smaller, and in an alloy it also counts how the atoms share the space.", "Our own script averages the atoms' charges, and gives any maximum of the density on a bond between two like atoms of a non-metal or metalloid to those atoms.", "Electrons between the atoms, as in an electride, count as an atom's unless the density has a maximum there.", "The remaining notes are on the crystal's structure and ground state.", "r²SCAN+U can choose the wrong magnetic order, or give one to a crystal that really has none."], "caution": "The crystal's structure or ground state is in some doubt; see the notes after the results.", "structure": {"cell": {"a": 9.689, "c": 7.974}, "sites": [["Ag", "3a", 0, 0, 0], ["Mn", "9d", 0.5355, 0, 0], ["C", "3b", 0, 0, 0.5], ["C", "9e", 0.4629, 0, 0.5], ["O", "9e", 0.5969, 0, 0.5], ["O", "9e", 0.8676, 0, 0.5], ["O", "18f", 0.0008, 0.2019, 0.8085]], "relaxed_in": "r²SCAN+U (U = 1.7 eV on Mn)", "starting_structure": "a calculated one from the Alexandria database"}, "values": {"mean_charges_e": {"Ag": 0.79, "Mn": 1.72, "C": 2.39, "O": -1.29}, "mean_basin_volumes_Å3": {"Ag": 17.8, "Mn": 9.5, "C": 3.0, "O": 13.2}}, "ground_state": {"method": "r²SCAN+U", "program": "our DFT code", "energy_above_hull_meV_per_atom": 14, "magnetic_order": "ferromagnetic"}, "notes_on_the_results": {"notes": ["The remaining notes are on the crystal's structure and ground state.", "The ground state's Fermi level lies about 0.3 eV below a gap of about 3.3 eV, with 1 hole between them for every 20 atoms. A functional without exact exchange, or a high symmetry, can spread out a carrier that the real crystal traps.", "The crystal comes out as a metal with its U, which suits insulators: a U favours moments, and an order of charges or orbitals that would open a gap can be missed."]}, "run_times": {"this_property": ["Our DFT code, r²SCAN+U single point with Bader charges (20 atoms, 8×8×8 k-mesh, spin-polarised): 72 s on 16 vCPUs (AMD EPYC)."]}}